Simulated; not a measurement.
{"subject": "Segregation of Ge to the coincidence interface of Rh(111) with O-terminated α-quartz SiO2(0001)", "series": ["Guests at the coincidence interface of Rh(111) with O-terminated α-quartz SiO2(0001), in which the guest changes", "Ge at the interfaces of Rh (fcc), in which the other material or the faces that meet changes"], "method": "Plane-wave PAW r²SCAN, at a cutoff of 540 eV, with no spin–orbit coupling, zero-point energy or entropy. The periodic cell has 160 sites and one guest for every 0.81 nm² of the interface, 9.7 Å from its images. Its size is fixed, and its second interface, whose atoms are held, is 14.8 Å away across the Rh. The learned potential PET-MAD proposed forms at the interface from 41 starts. r²SCAN relaxed 9 of those forms, mostly the likeliest to be lowest. The perfect crystal, in a cell of 108 sites, was searched likewise. The starts had the guest both on sites and in holes, and an atom that it replaces goes to the perfect crystal. One of the starts at the interface came from no potential, and had the guest on the wire's outermost site. A guest beside a vacancy wasn't tried, and a large one may lie lower there. Nor was it tried on the sites of the SiO2 or inside that, where it may lie lower. Relaxations ran to 0.015 eV/Å, looser than the program's default, on 6 k-points with a Gaussian smearing of 0.25 eV. Each energy is a single point on 28 k-points, at a smearing of 0.15 eV, with a search for lower electronic states, extrapolated to no smearing. In those the program solves a few k-points and interpolates to the rest, which isn't its default, and the search's trials take a coarser mesh. The other cells' meshes are about as dense. The other methods are such single points on r²SCAN's lowest structures, scaled to their own volume of Rh: PBEsol (510 eV, lengths × 0.9943) and RPBE (510 eV, lengths × 1.0142). Neighbours are an element's atoms up to 1.25 times as far as its nearest. A segregation energy is a form's energy less that of the guest's lowest form in the perfect crystal, so a negative one means that the interface binds it. Whether the guest would dissolve or precipitate isn't tested.", "known_errors": "In our tests on 6 cases at interfaces, twice the area moved the lowest segregation energy by 0.04 eV on average (8% of the mean size, and at most 0.11 eV), and the change in the work of separation by 0.07 eV on average (8% of the mean size, and at most 0.18 eV). Harder searches on other potentials found a form over 0.05 eV lower, in the bulk or at the interface, in none of 20 random cases, and on the faces in 4 of 20. None of those tests had a compound wire or SiO2. ", "lab_check": "Too few measurements could be compared to pass or fail our segregation energies at interfaces. Against the only one, a loosely measured enthalpy at Al's interface with Al₂O₃, r²SCAN bound the guest too weakly, by 57% of the measured size.", "clean_interface": {"method": "r²SCAN", "surface_cells_of_wire_and_partner": [13, 4], "angle_between_their_shortest_lattice_vectors_deg": 13.9, "wire_strain_percent": 0, "partner_principal_strains_percent": [-1.5, -1.5], "wire_thickness_A": 14.8, "partner_thickness_A": 11.1, "wire_atoms_in_a_full_layer": 13, "wire_atoms_added_at_the_interface": 1, "wires_outer_layers": [{"atoms": 1, "spacing_from_the_partners_first_layer_A": -0.61}, {"atoms": 13, "spacing_from_the_partners_first_layer_A": 1.71}], "pairs_across_the_interface": {"Rh-O": {"shortest_A": 1.97, "within_2.5_A": {"pairs_per_nm2": 20.9, "mean_A": 2.13}}, "Rh-Si": {"shortest_A": 2.73, "within_3.04_A": {"pairs_per_nm2": 3.7, "mean_A": 2.9}}}, "parted_face": "The faces keep the interface's own arrangement or number of atoms, so they aren't both perfect.", "work_of_adhesion_against_a_perfect_face_J_m2": 3.69, "work_of_parting_one_layer_within_the_wire_J_m2": 4.72, "bonds_that_the_partners_bare_face_formed_A": {"O-O": [1.61, 1.61, 1.61, 1.61]}, "found_by": "learned potentials' searches over translations and the number of the wire's atoms, with the lowest forms relaxed in r²SCAN. The orientation and termination were chosen, and the interface was kept sharp."}, "doubts": ["Some of these results are doubtful; see the notes after them."], "in_the_perfect_crystal": [{"form": "in place of Rh", "r²SCAN": {"site_without_the_guest": {"neighbours": "12 Rh at a mean 2.69 Å", "Voronoi_volume_A3": 13.7}, "guest_to_neighbours_A": {"Rh": [2.68, 2.68, 2.68, 2.68, 2.68, 2.68, 2.68, 2.68, 2.68, 2.68, 2.68, 2.69]}, "guest_Voronoi_volume_A3": 13.7, "largest_move_of_the_host_A": 0.01, "guest_Bader_charge_e": 0.46}}], "at_the_interface": [{"form": "in place of Rh, 1.4 Å from the plane, towards the SiO2", "such_places_per_nm2": 1.23, "r²SCAN": {"site_without_the_guest": {"neighbours": "4 O at a mean 2.05 Å and 1 Rh at a mean 2.46 Å", "Voronoi_volume_A3": 12.4}, "guest_off_that_site_A": 0.38, "guest_to_neighbours_A": {"O": [1.76, 1.78, 1.8], "Rh": [2.29]}, "guest_Voronoi_volume_A3": 10.9, "largest_move_of_the_host_A": 1.18, "guest_Bader_charge_e": 1.91, "segregation_energy_eV": -0.9}}, {"form": "in place of Rh, 0.9 Å from the plane", "such_places_per_nm2": 1.23, "r²SCAN": {"site_without_the_guest": {"neighbours": "1 O at a mean 2.01 Å and 9 Rh at a mean 2.67 Å", "Voronoi_volume_A3": 13.8}, "guest_off_that_site_A": 0.32, "guest_to_neighbours_A": {"O": [1.81]}, "guest_Voronoi_volume_A3": 13.3, "largest_move_of_the_host_A": 0.92, "guest_Bader_charge_e": 0.91, "segregation_energy_eV": -0.76}}, {"form": "in place of Rh, 0.9 Å from the plane (the roomiest site)", "such_places_per_nm2": 1.23, "r²SCAN": {"site_without_the_guest": {"neighbours": "1 O at a mean 2.27 Å and 9 Rh at a mean 2.69 Å", "Voronoi_volume_A3": 14.9}, "guest_to_neighbours_A": {"Rh": [2.53, 2.55, 2.59, 2.62, 2.62, 2.68, 2.71, 2.74, 2.75], "O": [3.15, 3.34, 3.48, 3.57, 3.81, 3.92]}, "guest_Voronoi_volume_A3": 15.9, "largest_move_of_the_host_A": 0.96, "guest_Bader_charge_e": 0.45, "segregation_energy_eV": -0.75}}, {"form": "in place of Rh, 0.9 Å from the plane", "such_places_per_nm2": 1.23, "r²SCAN": {"site_without_the_guest": {"neighbours": "1 O at a mean 2.00 Å and 9 Rh at a mean 2.68 Å", "Voronoi_volume_A3": 13.0}, "guest_to_neighbours_A": {"O": [1.81]}, "guest_Voronoi_volume_A3": 13.2, "largest_move_of_the_host_A": 0.85, "guest_Bader_charge_e": 0.9, "segregation_energy_eV": -0.7}}, {"form": "in place of Rh, 0.9 Å from the plane", "such_places_per_nm2": 1.23, "r²SCAN": {"site_without_the_guest": {"neighbours": "1 O at a mean 2.26 Å and 9 Rh at a mean 2.68 Å", "Voronoi_volume_A3": 13.5}, "guest_to_neighbours_A": {"O": [2.07], "Rh": [2.55, 2.56, 2.57, 2.57, 2.73, 2.89, 2.89, 2.98, 2.99]}, "guest_Voronoi_volume_A3": 13.5, "largest_move_of_the_host_A": 0.19, "guest_Bader_charge_e": 0.81, "segregation_energy_eV": -0.48}}, {"form": "in place of Rh, 1.1 Å from the plane", "such_places_per_nm2": 1.23, "r²SCAN": {"site_without_the_guest": {"neighbours": "10 Rh at a mean 2.63 Å and 3 O at a mean 3.00 Å", "Voronoi_volume_A3": 13.6}, "guest_to_neighbours_A": {"Rh": [2.4, 2.51, 2.56, 2.57, 2.61, 2.62, 2.63, 2.65, 2.8, 2.89], "O": [2.93, 3.03, 3.22]}, "guest_Voronoi_volume_A3": 13.5, "largest_move_of_the_host_A": 0.09, "guest_Bader_charge_e": 0.56, "segregation_energy_eV": -0.38}}, {"form": "in place of Rh, 0.2 Å from the plane (the tightest site)", "such_places_per_nm2": 1.23, "r²SCAN": {"site_without_the_guest": {"neighbours": "2 O at a mean 2.09 Å and 9 Rh at a mean 2.76 Å", "Voronoi_volume_A3": 13.0}, "guest_off_that_site_A": 0.62, "guest_to_neighbours_A": {"O": [1.83, 1.9]}, "guest_Voronoi_volume_A3": 13.3, "largest_move_of_the_host_A": 0.75, "guest_Bader_charge_e": 1.21, "segregation_energy_eV": -0.35}}], "lowest_form": {"segregation_energy_eV": {"r²SCAN": -0.9, "PBEsol": -0.86, "RPBE": -1.19}, "agreement": "The methods agree on the sign. In r²SCAN, PBEsol and RPBE the interface binds the guest. They span 0.33 eV, or 28% of the largest."}, "cohesion": {"method": "The cell is parted between its two materials by 13 Å of vacuum, with a dipole correction, and relaxed. The change in the work of separation is the guest's energy on the faces less that in its lowest form at the interface (Rice and Wang's measure), so a positive one strengthens it and a negative one embrittles it. This is ideal brittle parting, with no plasticity, and it matters only as far as the guest gathers there. r²SCAN relaxed 1 of the potential's forms on the faces. The two materials stay joined at the cell's second interface.", "lab_check": "This sort missed its lab check, of the sign of a guest's effect on adhesion. With the guest in the lowest form that counted on either face, r²SCAN (in some cases r²SCAN+rVV10) had the right sign in 12 of 13 cases where it lowers a measured adhesion, and in 6 of 11 where it raises one (3 of 11 before we found values on oxides' faces unsound, and stopped counting them). With the guest kept on the wire's face those were 9 of 13 and 9 of 11. Most of the measurements are loose, and a bare face can be far more reactive than a real one.", "doubts": ["The bare oxygen-rich face is far more reactive than a real one, and the lowest way of pairing its oxygens wasn't searched for.", "Some of these results are doubtful; see the notes after them."], "with_the_guest_on_the_face_of_the_wire": {"form": "in place of Rh, in the outermost plane of the face of Rh, which is only of adatoms", "r²SCAN": {"site_without_the_guest": {"neighbours": "3 Rh at a mean 2.45 Å"}, "guest_to_neighbours_A": {"Rh": [2.4, 2.4, 2.4]}, "largest_move_of_the_host_A": 0.03, "guest_Bader_charge_e": 0.4, "change_in_work_function_eV": 0.43, "segregation_energy_eV": -1.93}, "change_in_work_of_separation_eV_per_guest": {"r²SCAN": -1.03, "PBEsol": -1.29, "RPBE": -0.6}, "at_this_coverage": {"r²SCAN": {"J_m2": -0.2, "percent_of_the_clean_work": -5.1}}, "agreement": "The methods agree on the sign. In r²SCAN, PBEsol and RPBE it lowers the work of this parting, which may not be the easiest. They span 0.69 eV, or 53% of the largest."}, "with_the_guest_on_the_face_of_the_other_material": "No value is given. That parting may be the easier one.", "notes_on_the_results": {"doubts": ["In r²SCAN, on the faces, the cell without the guest is magnetic, which may be an artefact.", "So its faces are metastable, and the value of a guest that disturbs them is unsure by up to about 3.2 eV.", "The clean cell has one extra Rh atom in a pocket of the oxide, which the cut leaves as a loosely bound adatom. "]}}, "structure": {"about": "The lowest form at the interface, relaxed in r²SCAN, in Å, from the guest outwards. The interface is normal to z.", "cell": [[9.406, 2.327, 0.0], [-6.718, 6.982, 0.0], [1.248, 0.172, 25.909]], "atoms": "Ge 0.00 0.00 0.00; O 1.46 0.08 0.99; O -1.49 -0.49 0.84; O -0.24 1.78 -0.17; Rh 0.29 -0.52 -2.22; Si -1.66 -2.11 1.06; Rh -1.05 1.82 -2.14; Si 2.66 -1.01 1.02; O -0.22 -2.51 1.68; Si -0.74 3.00 0.82; Rh -2.38 -0.48 -2.13; O 2.69 -1.77 -0.42; Rh 1.63 1.85 -2.11; O -1.84 2.29 1.75; O -2.05 -2.82 -0.35; Rh -1.05 -2.80 -2.10; Rh 2.99 -0.49 -2.06; Si 0.82 -2.14 2.88; O 2.30 -1.99 2.24; O 0.36 -0.83 3.73; Rh 1.67 -2.81 -2.05; O 1.37 1.50 3.29; O 0.54 3.45 1.69; Si 1.74 2.90 2.62; O -2.79 -2.51 2.11; O 4.11 -0.39 1.34; Rh -1.08 0.29 -4.29; O 3.09 2.71 1.74; O -4.45 0.46 -0.31; Si -3.14 1.89 2.61; O -3.19 0.37 3.17; Si 0.83 0.54 4.45; Rh 1.66 0.29 -4.26; Rh -3.75 1.76 -2.00; Rh 0.26 4.18 -2.07; Rh 0.29 -2.10 -4.25; Rh 0.28 2.63 -4.26; O -4.42 2.16 1.66; O 0.90 -3.39 3.86; Rh -2.40 -2.04 -4.27; O -0.43 1.24 5.20; Rh -2.43 2.60 -4.16; Rh -5.10 -0.49 -2.01; Rh 4.35 -2.84 -1.98; Rh 2.99 -2.06 -4.22; Si -5.42 1.30 0.73; Rh -3.76 0.28 -4.25; O -3.10 2.83 3.91; Rh 2.97 2.62 -4.20; Si 5.13 -0.54 2.60; O 1.88 3.95 3.83; Si -3.92 -0.49 4.35; O 2.01 0.32 5.54; Rh 4.33 0.29 -4.14; O -1.48 -3.11 4.93; O 4.75 0.54 3.73; Rh 5.71 -0.43 -2.03; Rh -1.08 -4.38 -4.21; O -2.85 -0.95 5.47; O 5.55 -2.83 -0.23; Si -0.26 -4.12 4.68; O 3.23 -1.92 5.13; O 5.09 -2.02 3.25; Rh 0.28 1.07 -6.40; Rh -1.06 -1.27 -6.41; Rh 1.63 -1.25 -6.43; Si -1.95 -2.12 6.12; Si -0.58 2.44 6.29; O -6.41 2.23 -0.13; O -1.28 3.71 5.57; Si 4.36 -2.83 4.45; Si 2.82 -0.87 6.26; Rh -2.43 1.08 -6.41; O -0.69 -1.44 6.85; Rh -6.47 1.88 -2.07; Rh -5.10 2.61 -4.18; Rh 2.97 1.07 -6.42; O -5.11 0.34 5.04; Rh -1.08 3.40 -6.41; Rh 5.64 -2.04 -4.23; Rh 0.28 -3.60 -6.41; O 0.89 2.87 6.77; Rh 1.62 3.39 -6.41; Rh -3.76 -1.26 -6.40; Rh -2.42 -3.58 -6.42; O 1.87 -1.57 7.35; Rh 4.30 -1.27 -6.39; O -1.40 1.93 7.59; O -3.81 1.56 6.87; Rh -3.77 3.40 -6.39; O 4.13 -0.38 7.05; Si 0.41 -1.60 8.02; Rh -5.11 1.06 -6.41; Si -5.29 1.20 6.40; Rh 0.26 -0.48 -8.60; O 3.36 2.78 7.61; Si -2.85 1.56 8.17; Si 1.82 3.05 8.07; Rh -1.08 1.85 -8.59; Rh 1.61 1.86 -8.61; Rh -2.43 -0.48 -8.60; O 0.25 -0.32 9.05; O -6.27 2.44 6.07; Rh 2.96 -0.48 -8.60; Rh -1.09 -2.81 -8.60; Rh 1.60 -2.81 -8.60; O 0.36 -2.93 8.90; O -2.73 0.17 9.04; O 1.62 1.85 9.17; Rh -3.77 1.85 -8.60; Rh 0.26 4.18 -8.61; Si 5.32 -0.91 8.02; O 6.67 -0.70 7.17; O 1.46 4.41 8.83; Rh -5.11 -0.47 -8.60; Rh 4.29 -2.81 -8.60; O -3.58 2.62 9.20; Rh 5.64 -0.48 -8.60; O 5.15 -2.36 8.70; Rh -1.20 -0.29 10.52; O 5.39 0.17 9.27; Rh -1.08 0.30 -10.77; Rh 1.45 -0.34 10.78; Rh -6.45 1.85 -8.60; Rh 1.59 0.30 -10.80; Rh 0.18 2.06 10.77; Rh 0.24 -2.03 -10.78; Rh 0.26 2.63 -10.79; Rh 0.13 -2.67 10.82; Rh -2.44 -2.01 -10.81; Rh 2.83 2.03 10.79; Rh 2.94 -2.01 -10.79; Rh -2.43 2.63 -10.80; Rh -2.51 2.12 10.89; Rh -2.59 -2.62 10.79; Rh -3.77 0.31 -10.80; Rh -3.91 -0.23 10.77; Rh 2.84 -2.59 10.80; Rh 4.11 -0.27 10.82; Rh 4.28 0.30 -10.77; Rh -1.09 -4.35 -10.79; Rh 1.47 4.40 10.78; Rh -5.19 2.05 10.79; Rh -5.12 2.63 -10.79; Rh 5.50 -2.59 10.69; Rh 5.63 -2.03 -10.80; Rh -6.47 0.30 -10.82; Rh 0.12 -1.05 12.91; Rh 0.25 1.09 -12.94; Rh -1.17 1.28 12.90; Rh -2.52 -1.04 12.92; Rh 2.82 -1.05 12.89; Rh 0.14 3.61 12.89; Rh -1.23 -3.37 12.91; Rh 0.23 -3.54 -12.95; Rh 4.19 1.29 12.91; Rh 4.27 -1.23 -12.94; Rh 2.84 3.62 12.90; Rh -3.77 3.44 -12.94; Rh -5.12 1.09 -12.94"}, "notes_on_the_results": {"doubts": ["A form that counts at the interface moves three or more of the host's atoms by over 0.6 Å in this narrow cell, so its energy may depend on the coverage. "]}, "run_times": ["relaxations with the learned potential PET-MAD, which propose the guest's sites, 3 runs (108 to 160 atoms): 126 to 751 s each on 16 vCPUs (AMD EPYC, Intel Xeon).", "r²SCAN relaxation, 3 runs (108 to 109 atoms): 141 to 207 s each on 8 vCPUs (AMD EPYC, Intel Xeon).", "r²SCAN single point, with a search for lower electronic states, in the DFT code, 4 runs (108 to 160 atoms): 40 to 183 s each on one H100.", "r²SCAN single point, with a search for lower electronic states, in the DFT code, 7 runs (108 to 160 atoms): 589 to 3,199 s each on 16 vCPUs (AMD EPYC 9755, Intel Xeon).", "PBEsol stresses of the perfect crystal, for its lattice, in the DFT code (1 atoms): 6 s on 16 vCPUs (AMD EPYC).", "PBEsol single point, with a search for lower electronic states, in the DFT code (108 atoms): 191 s on 16 vCPUs (AMD EPYC 9755).", "PBEsol single point, with a search for lower electronic states, in the DFT code, 3 runs (108 to 160 atoms): 26 to 40 s each on one H200.", "RPBE stresses of the perfect crystal, for its lattice, in the DFT code (1 atoms): 5 s on 16 vCPUs (AMD EPYC).", "RPBE single point, with a search for lower electronic states, in the DFT code (108 atoms): 224 s on 16 vCPUs (AMD EPYC).", "RPBE single point, with a search for lower electronic states, in the DFT code, 5 runs (108 to 160 atoms): 22 to 65 s each on one H100.", "r²SCAN relaxation, 5 runs (160 atoms): 19 to 62 s each on one H100.", "r²SCAN relaxation, 13 runs (160 to 161 atoms): 284 to 971 s each on 16 vCPUs (AMD EPYC, Intel Xeon).", "r²SCAN single point, with a search for lower electronic states, in the DFT code (160 atoms): 61 s on one H200.", "PBEsol single point, with a search for lower electronic states, in the DFT code, 2 runs (160 atoms): 35 to 46 s each on one H100.", "r²SCAN relaxation (160 atoms): 48 s on one H200."]}